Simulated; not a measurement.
{"title": "Cl₂ breaking the Sn–Si back bond of (*Si)₂(*SiCl)SnCl, on Si(100)-(2×1), with one Cl on each dimer atom", "sort": "cleavage of a back bond", "process": "chemical etching, by neutral molecules or atoms in a vacuum, with no ions, light or solvent", "equation": "(*Si)₂(*SiCl)SnCl + Cl₂(g) → (*Si)(*SiCl)SnCl₂ + *SiCl", "notation": "A star marks an atom that is bound to the rest of the solid, a dot a dangling bond, and (g) one molecule or atom in the gas.", "surface": "Si(100)-(2×1), with one Cl on each dimer atom. Sn took the place of the reacting Si atom.", "molecules": ["Cl₂, chlorine"], "series": [{"series": "A molecule breaks one of a surface atom's bonds (the proton's relay: none; the surface: Si(100)-(2×1), with one Cl on each dimer atom; the site: 1; the bond: to *Si (a back bond); the atom's end groups: Cl; the atom's bonds to the solid: 3; the reacting element: Sn)", "what_changes": "the etchant", "here": "Cl₂"}, {"series": "A molecule breaks one of a surface atom's bonds (the etchant: Cl₂; the proton's relay: none; the surface: Si(100)-(2×1), with one Cl on each dimer atom; the site: 1; the atom's end groups: Cl; the atom's bonds to the solid: 3; the reacting element: Sn; the kind of bond: one to the solid)", "what_changes": "the bond", "here": "to *Si (a back bond)"}, {"series": "A molecule breaks one of a surface atom's bonds (the etchant: Cl₂; the proton's relay: none; the surface: Si(100)-(2×1), with one Cl on each dimer atom; the site: 1; the bond: to *Si (a back bond); the atom's end groups: Cl; the atom's bonds to the solid: 3)", "what_changes": "the reacting element", "here": "Sn"}, {"series": "A molecule breaks one of a surface atom's bonds (the etchant: Cl₂; the proton's relay: none; the surface: Si(100)-(2×1), with one Cl on each dimer atom; the site: 1; the atom's end groups at first: Cl; the reacting element: Sn; the kind of bond: one to the solid; the earlier steps' gas: Cl₂)", "what_changes": "the number of earlier steps on that atom, and where an atom has unlike bonds the one that breaks", "here": "0, (*Si)₂(*SiCl)SnCl, bond to *Si (a back bond)"}, {"series": "A molecule breaks one of a surface atom's bonds (the etchant: X₂; the proton's relay: none; the surface: Si(100)-(2×1), with one X on each dimer atom; the site: 1; the bond: to *Si (a back bond); the atom's end groups: X; the atom's bonds to the solid: 3; the reacting element: Sn)", "what_changes": "the halogen X", "here": "Cl"}], "method": {"slab": "The slab was cut from the bulk crystal, with 7 atomic layers and an H-capped back. The lowest 2 layers and their H are held. For this record DFT relaxed all but the 32 held atoms of the slab's 80 (SnSi₅₅H₁₆Cl₈), in a periodic cell of 10.87 by 10.87 Å at 90° (1.18 nm²) that is 27.5 Å high. The cell's sides and the held atoms' places were set beforehand, with our DFT code, another plane-wave PAW code.", "dft": "Plane-wave PAW DFT in VASP 6.6.1, with a cutoff of 500 eV, a 2×2 mesh of k-points shifted from Γ by 0.5 and 0.5 of a step, Gaussian smearing of 0.01 eV and a dipole correction. Each gas is one molecule in a box, at the same cutoff. The PAW datasets are VASP's Cl_h, H_GW, Si and Sn_d, whose projectors are applied in real space on slabs. Structures were converged on r²SCAN+rVV10's own forces, to 0.03 eV/Å unless a doubt says otherwise, by our optimiser, in which a learned potential only chooses the next point. Each energy is then a single point from a fresh start, with its total moment held at a whole number. Where a closed shell on a slab had orbitals that polarise easily, or a narrow gap, a start with opposed moments was tried too, and a triplet if that won, if the gap was narrow or, in r²SCAN+rVV10, if one atom had filled and empty levels close together. A molecule with a small gap was tried at other total moments. Other methods began from r²SCAN+rVV10's moments, and on a slab kept an open shell's total. The lowest state is given, and that search can miss a lower one. The values in HSE06-D3(BJ), rev-vdW-DF2 and RPBE are such single points on r²SCAN+rVV10's structures, and not those methods' own minima or saddles. RPBE has no dispersion term, so can put a state that dispersion binds, as it does a large adsorbed molecule, far too high. Short launches in RPBE start each run, seed its spins, and print the charges of r²SCAN+rVV10's orbitals, which they then hold still. Their energies and forces, of which VASP can warn, aren't used. HSE06's exact exchange is on VASP's coarser grid (PRECFOCK = Fast), which by an estimate puts about 1% of such cases off by 0.02 to 0.05 eV, or over 10% of a small value.", "search": "Paths were searched with the potential PET-MAD (PET-MAD-S 1.6, learned from r²SCAN without spin), with D3(BJ) added. From 2 choices of reacting atoms it relaxed 112 poses with the bonds half made, tried to climb from 16 of them to saddles, and drove the bonds from 10 other starts, and found 5 paths, repeats included. 3 of the lowest paths were then tried in DFT. The record gives one that runs downhill from the gas if there is one, and otherwise the lowest, preferring those without side reactions. Each saddle has a negative curvature in DFT, and was followed down on both sides. A lower path, or another reaction altogether, may exist. Any barrier between the gas and the path's start wasn't searched for in DFT. Beside those counts, a second search from 35 new starts, with another learned potential, offered DFT no further path. Paths that begin after some other reaction were refused. That was so for 11 of the first search's tries, so another reaction may come first. The lowest product was also sought by a second search, from new starts.", "clusters": "A value “on a cluster” is the slab's in HSE06-D3(BJ), plus the named method's less HSE06-D3(BJ)'s on H15Cl3Si8Sn, which is cut from each structure around the reacting atoms, with H on its 15 cut bonds. A gas is its own cluster. Those runs are PySCF's, all-electron and scalar-relativistic (X2C), with density fitting and no counterpoise correction. The functionals are in x2c-TZVPPall with added diffuse functions, and the VV10 and rVV10 terms are evaluated on densities that were converged without them. Whatever the cluster leaves out, such as most of a molecule's binding by dispersion, stays the hybrid's. As a test of the cut, the change from r²SCAN+rVV10 to HSE06-D3(BJ) in the barrier differs by 0.02 eV between cluster and slab, or 3% of that value. In six steps of deposition, ωB97M-V's values on a cluster lay a mean 0.07 eV (6%) from its values on the whole slab in our DFT code, mostly binding more, and 0.19 eV (25%) for one adsorption.", "zero_point_terms": "They are harmonic, from the vibrations of 10 atoms at and around the reacting bonds, with all the others held. DFT's are from central differences of 0.03 Å, which soften the turning of an X–H, so that a free H₂'s or HF's reads up to about 200i cm⁻¹. "}, "known_errors": ["Where 17 saddles from the same search were set against experiments, mostly for small molecules on silicon and metals, r²SCAN+rVV10's energy from the gas was off by 0.38 eV on average (70% of their mean size), and too low in 16. Against seven measured activation energies of eliminations from silanes, halodisilanes and germanes in the gas, r²SCAN+rVV10 with zero-point terms was off by 0.18 eV on average (8%), and missed our mark on the changes between like reactions (0.28 eV off, or about 100% of their mean size). On those molecules ωB97M-V (7%) and CCSD(T) (5%) met our marks. The highest step of one atom's removal didn't predict the measured activation energies of eight whole etches of Si and SiO₂, and missed our mark. Three of those, all by halogens or their atoms, had a stage for which no path to a stable product was found, and the other five were off by 0.8 eV on average (about 80%). These checks, and any counts of repeated searches, are from calculations in our DFT code, another code. The quickest 26 of 28 steps that were searched afresh in both codes had the same sort of outcome, though in one a search found only a part of the path. Their r²SCAN+rVV10 barriers and other energies differed by a mean 0.018 eV (under 2%), and by at most 0.05 eV but for two reaction energies (0.13 and 0.28 eV), whose searches probably found different products. The other 2 weren't compared.", "In a random 44 steps with a whole barrier, a harder search from another seed moved that by a mean 0.04 eV (3%), and lowered no highest saddle by over 0.05 eV, but in two it found only a barrier 0.3 or 0.5 eV (5 or 48%) higher. Of eight with a partial or stray path, it lowered one by 1.05 eV (75% of those barriers' mean). Of 11 with no barrier, it gave a saddle in one. ", "Energies are electronic ones, extrapolated to no smearing, with no zero-point, thermal or entropy terms and no spin–orbit coupling. They hold for this slab and coverage, and the slab's size wasn't varied for this case."], "doubts": ["In this step both of the molecule's halves form new bonds. A step in which one atom is taken and the rest escapes as a radical wasn't searched, and may be easier.", "Some of these results are doubtful; see the notes after them."], "reacting_bonds": {"mechanism_searched": "The reacting Sn atom gains Cl, and the Si atom from which it parts gains Cl.", "site_and_mechanism": "directly", "bonds_to_form": ["Sn49–Cl81", "Si41–Cl82"], "bonds_to_break": ["Cl81–Cl82", "Sn49–Si41"]}, "outcome": "Two saddles were found on the path.", "values": [{"quantity": "barrier", "definition": "The energy of saddle 1 less that of the adsorbed complex. It's the path's largest rise from a minimum to a later saddle. The path itself starts 0.40 eV above the latter, and no barrier between those two was calculated. Each method takes its own largest such value, among the sound states that it calculated, so in HSE06-D3(BJ), rev-vdW-DF2 and RPBE it's from the adsorbed complex to saddle 2.", "eV": {"r²SCAN+rVV10": 0.5, "HSE06-D3(BJ)": 0.76, "rev-vdW-DF2": 0.44, "RPBE": 1.15, "ωB97M-V on a cluster": 1.01}, "agreement": "The slab's 3 methods with dispersion span 0.32 eV, or 64% of r²SCAN+rVV10's value.", "zero_point_term_to_add_eV": {"r²SCAN+rVV10": -0.01}}, {"quantity": "saddle's energy from the gas", "definition": "The energy of saddle 1 less that of the reactants apart. It's negative where the saddle lies below the gas's level. Each method takes its own largest such value, among the sound states that it calculated, so in HSE06-D3(BJ), rev-vdW-DF2 and RPBE it's from the reactants apart to saddle 2.", "eV": {"r²SCAN+rVV10": 0.28, "HSE06-D3(BJ)": 0.56, "rev-vdW-DF2": 0.23, "RPBE": 1.24, "ωB97M-V on a cluster": 0.84}, "agreement": "The slab's 3 methods with dispersion agree on the sign, and span 0.33 eV, or 118% of r²SCAN+rVV10's value. RPBE, without dispersion, has the same sign as r²SCAN+rVV10.", "zero_point_term_to_add_eV": {"r²SCAN+rVV10": 0.0}}, {"quantity": "reverse barrier", "definition": "The energy of saddle 1 less that of the path's end. It's the largest such rise on the way back from the path's end. Each method takes its own largest such value, among the sound states that it calculated, so in HSE06-D3(BJ), rev-vdW-DF2 and RPBE it's from the path's end to saddle 2.", "eV": {"r²SCAN+rVV10": 1.93, "HSE06-D3(BJ)": 2.01, "rev-vdW-DF2": 1.76, "RPBE": 1.53, "ωB97M-V on a cluster": 2.38}, "agreement": "The slab's 3 methods with dispersion span 0.25 eV, or 13% of r²SCAN+rVV10's value.", "zero_point_term_to_add_eV": {"r²SCAN+rVV10": -0.03}}, {"quantity": "largest rise", "definition": "Each method's own largest rise from one state to a later one, between the reactants and the products, among the states that it calculated. In r²SCAN+rVV10 it's from the adsorbed complex to saddle 1.", "eV": {"r²SCAN+rVV10": 0.5, "HSE06-D3(BJ)": 0.76, "rev-vdW-DF2": 0.44, "RPBE": 1.24, "ωB97M-V on a cluster": 1.01}, "agreement": "The slab's 3 methods with dispersion span 0.32 eV, or 64% of r²SCAN+rVV10's value.", "zero_point_term_to_add_eV": {"r²SCAN+rVV10": -0.01}}, {"quantity": "adsorption energy", "definition": "The energy of the adsorbed complex less that of the reactants apart. It's negative where the gas binds, before it reacts. Only places near the reacting sites were searched.", "eV": {"r²SCAN+rVV10": -0.22, "HSE06-D3(BJ)": -0.2, "rev-vdW-DF2": -0.21, "RPBE": 0.09, "ωB97M-V on a cluster": -0.17}, "agreement": "The slab's 3 methods with dispersion agree on the sign, and span 0.02 eV, or 9% of r²SCAN+rVV10's value. RPBE, without dispersion, has the opposite sign to r²SCAN+rVV10.", "zero_point_term_to_add_eV": {"r²SCAN+rVV10": 0.01}}, {"quantity": "reaction energy", "definition": "The energy of the path's end less that of the reactants apart. It's negative where the step releases energy. The product is the minimum in which this path ends, and may not be the lowest.", "eV": {"r²SCAN+rVV10": -1.64, "HSE06-D3(BJ)": -1.45, "rev-vdW-DF2": -1.53, "RPBE": -0.29, "ωB97M-V on a cluster": -1.54}, "agreement": "The slab's 3 methods with dispersion agree on the sign, and span 0.19 eV, or 12% of r²SCAN+rVV10's value. RPBE, without dispersion, has the same sign as r²SCAN+rVV10.", "zero_point_term_to_add_eV": {"r²SCAN+rVV10": 0.03}}], "rate_constants": {"about": "log₁₀ of rates in s⁻¹ over one saddle at one site, by harmonic transition-state theory. Each takes its method's energies, and r²SCAN+rVV10's quantum vibrations of the atoms that the zero-point terms cover, with those under 50 cm⁻¹ raised to that. The spread is that of the methods with dispersion. It isn't the whole error, since tunnelling, other paths, anharmonic motion and the other atoms' entropy are left out. None is given where a barrier is too low for the theory, or from a molecule that the method binds by under 3kT. They haven't been checked against measurements, and aren't rates of growth or etching.", "tables": [{"of": "From the gas over saddle 1. It's for a free site and an ideal gas at 1 Torr, and holds while adsorbed molecules mostly desorb again. None is given where they would mostly fill the site. In HSE06-D3(BJ) and RPBE another of the path's rises is larger, so there the step can be slower than this.", "rates": [{"celsius": 25, "log10_per_second": {"r²SCAN+rVV10": -3.4, "HSE06-D3(BJ)": -7.2, "rev-vdW-DF2": -2.0, "RPBE": -19.0, "ωB97M-V on a cluster": -12.8}, "spread_in_decades": 10.8}, {"celsius": 250, "log10_per_second": {"r²SCAN+rVV10": -1.1, "HSE06-D3(BJ)": -3.2, "rev-vdW-DF2": -0.3, "RPBE": -10.0, "ωB97M-V on a cluster": -6.4}, "spread_in_decades": 6.1}, {"celsius": 600, "log10_per_second": {"r²SCAN+rVV10": 0.3, "HSE06-D3(BJ)": -1.0, "rev-vdW-DF2": 0.8, "RPBE": -5.0, "ωB97M-V on a cluster": -2.9}, "spread_in_decades": 3.7}]}, {"of": "From the adsorbed complex over saddle 1. The molecule can desorb instead, so this doesn't rank gases by how readily they react. In HSE06-D3(BJ) another of the path's rises is larger, so there the step can be slower than this.", "rates": [{"celsius": 25, "log10_per_second": {"r²SCAN+rVV10": 3.0, "HSE06-D3(BJ)": -0.6, "rev-vdW-DF2": 4.5, "RPBE": null, "ωB97M-V on a cluster": -5.6}, "spread_in_decades": 10.1}, {"celsius": 250, "log10_per_second": {"r²SCAN+rVV10": 6.6, "HSE06-D3(BJ)": 4.6, "rev-vdW-DF2": 7.5, "RPBE": null, "ωB97M-V on a cluster": 1.7}, "spread_in_decades": 5.8}]}, {"of": "Backwards from the path's end over saddle 1. In HSE06-D3(BJ) and RPBE another of the path's rises is larger, so there the step can be slower than this.", "rates": [{"celsius": 25, "log10_per_second": {"r²SCAN+rVV10": -19.5, "HSE06-D3(BJ)": -20.1, "rev-vdW-DF2": -16.3, "RPBE": -12.3, "ωB97M-V on a cluster": -27.1}, "spread_in_decades": 10.8}, {"celsius": 250, "log10_per_second": {"r²SCAN+rVV10": -5.6, "HSE06-D3(BJ)": -5.9, "rev-vdW-DF2": -3.7, "RPBE": -1.4, "ωB97M-V on a cluster": -9.9}, "spread_in_decades": 6.2}, {"celsius": 600, "log10_per_second": {"r²SCAN+rVV10": 1.9, "HSE06-D3(BJ)": 1.6, "rev-vdW-DF2": 2.9, "RPBE": 4.3, "ωB97M-V on a cluster": -0.8}, "spread_in_decades": 3.7}]}]}, "notes": ["A separate search over sites and conformers found no product of this equation alone that lies more than 0.05 eV below this path's."], "states": {"about": "All of these are r²SCAN+rVV10's, unless a key names another method. An atom's number is its place in the cell, and a bonded neighbour is any atom within about 1.3 times the sum of the covalent radii, which at a saddle can be a mere contact. Energies count from the surface before the step, with any arriving gas far away. An imaginary wavenumber is from DFT's curvature along a direction that the optimiser's model gave, so its size is roughly a lower limit. A slab's gap and edges are those of the whole thin slab at its k-points, surface states and underside included, so they aren't the material's own. Those points omit Γ, so they can overstate even the slab's gap, and serve only to compare states. Where a molecule has no bound empty level, its LUMO is a state of its box. The dipole is the whole cell's, and is positive where its positive end is on top. Bader's charges are left out where their basins were doubtful, and on a slab with covalent bonds between like atoms, where their signs can mislead. Hirshfeld's are on another scale, and are usually several times smaller. ", "in_order": [{"state": "the surface before the step", "is": "a minimum", "lengths_Å": {"Sn49–Si41": 2.57}, "bonded_neighbours_Å": {"Si41": "Si50 2.33, Si37 2.36, Si34 2.36, Sn49 2.57", "Sn49": "Cl73 2.34, Si41 2.57, Si48 2.57, Si52 2.63"}, "hirshfeld_charges_e": {"Si41": -0.03, "Sn49": 0.21}, "gap_eV": {"r²SCAN+rVV10": 1.48, "HSE06-D3(BJ)": 1.92}, "band_edges_from_the_vacuum_eV": {"r²SCAN+rVV10": {"highest_filled": -6.24, "lowest_empty": -4.77}, "HSE06-D3(BJ)": {"highest_filled": -6.58, "lowest_empty": -4.66}}, "dipole_e_Å": -0.73}, {"state": "the arriving gas", "is": "a molecule of Cl₂", "lengths_Å": {"Cl81–Cl82": 1.99}, "bonded_neighbours_Å": {"Cl81": "Cl82 1.99", "Cl82": "Cl81 1.99"}, "hirshfeld_charges_e": {"Cl81": 0.0, "Cl82": 0.0}, "homo_lumo_gap_eV": {"r²SCAN+rVV10": 3.5, "HSE06-D3(BJ)": 4.8}}, {"state": "the adsorbed complex", "is": "a minimum off the path, the lowest that was found with the gas whole, which may lie at another site", "energy_eV": -0.22, "lengths_Å": {"Cl81–Cl82": 2.0, "Cl82–Cl73": 3.06, "Cl82–Cl74": 3.55}, "bonded_neighbours_Å": {"Cl73": "Sn49 2.35", "Cl74": "Si50 2.05", "Cl81": "Cl82 2.00", "Cl82": "Cl81 2.00"}, "hirshfeld_charges_e": {"Cl73": -0.17, "Cl74": -0.08, "Cl81": -0.02, "Cl82": -0.01}, "gap_eV": {"r²SCAN+rVV10": 1.49, "HSE06-D3(BJ)": 1.92}, "dipole_e_Å": -0.8}, {"state": "the path's start", "is": "a minimum", "energy_eV": 0.18, "lengths_Å": {"Sn49–Cl81": 4.74, "Si41–Cl82": 3.25, "Cl81–Cl82": 1.99, "Sn49–Si41": 2.59}}, {"state": "saddle 1", "is": "a saddle", "energy_eV": 0.28, "lengths_Å": {"Sn49–Cl81": 4.45, "Si41–Cl82": 2.81, "Cl81–Cl82": 2.17, "Sn49–Si41": 2.73}, "angles_deg": {"Cl82–Cl81–Sn49": 27, "Si41–Sn49–Cl81": 83, "Cl81–Cl82–Si41": 160, "Sn49–Si41–Cl82": 59}, "bonded_neighbours_Å": {"Si41": "Si50 2.35, Si34 2.38, Si37 2.41, Sn49 2.73", "Sn49": "Cl73 2.36, Cl82 2.71, Si48 2.58, Si52 2.63, Si41 2.73", "Cl81": "Cl82 2.17", "Cl82": "Cl81 2.17, Sn49 2.71"}, "hirshfeld_charges_e": {"Si41": -0.01, "Sn49": 0.23, "Cl81": -0.09, "Cl82": 0.03}, "gap_eV": {"r²SCAN+rVV10": 1.12, "HSE06-D3(BJ)": 1.61}, "dipole_e_Å": -0.88}, {"state": "intermediate 1", "is": "a minimum", "energy_eV": 0.23, "lengths_Å": {"Sn49–Cl81": 4.02, "Si41–Cl82": 2.35, "Cl81–Cl82": 2.58, "Sn49–Si41": 3.32}, "other_bonds_since_the_reactants": "Sn49–Cl82 formed"}, {"state": "saddle 2", "is": "a saddle", "energy_eV": 0.25, "lengths_Å": {"Sn49–Cl81": 3.63, "Si41–Cl82": 2.28, "Cl81–Cl82": 2.65, "Sn49–Si41": 3.52}, "angles_deg": {"Cl82–Cl81–Sn49": 43, "Si41–Sn49–Cl81": 86, "Cl81–Cl82–Si41": 161, "Sn49–Si41–Cl82": 44}, "bonded_neighbours_Å": {"Si41": "Cl82 2.28, Si34 2.34, Si50 2.35, Si37 2.38", "Sn49": "Cl73 2.31, Cl82 2.47, Si52 2.61, Si48 2.61", "Cl81": "none", "Cl82": "Si41 2.28, Sn49 2.47"}, "hirshfeld_charges_e": {"Si41": 0.04, "Sn49": 0.33, "Cl81": -0.43, "Cl82": 0.04}, "gap_eV": {"r²SCAN+rVV10": 0.95, "HSE06-D3(BJ)": 1.42}, "dipole_e_Å": -1.34}, {"state": "the path's end", "is": "a minimum", "energy_eV": -1.64, "lengths_Å": {"Sn49–Cl81": 2.35, "Si41–Cl82": 2.11, "Cl81–Cl82": 3.16, "Sn49–Si41": 3.97}, "bonded_neighbours_Å": {"Si41": "Cl82 2.11, Si34 2.33, Si50 2.35, Si37 2.37", "Sn49": "Cl81 2.35, Cl73 2.38, Cl82 2.87, Si52 2.63, Si48 2.73", "Cl81": "Sn49 2.35", "Cl82": "Si41 2.11, Sn49 2.87"}, "hirshfeld_charges_e": {"Si41": 0.08, "Sn49": 0.3, "Cl81": -0.19, "Cl82": -0.02}, "gap_eV": {"r²SCAN+rVV10": 1.55, "HSE06-D3(BJ)": 2.0}, "dipole_e_Å": -0.89, "other_bonds_since_the_reactants": "Sn49–Cl82 formed"}]}, "structures": {"about": "Positions in Å of the reacting groups and the atoms that hold them, with the vacuum along +z. The minima and saddles are r²SCAN+rVV10's. The slab is periodic in its plane, so two bonded atoms may be printed a cell apart.", "the path's start": "Si34 2.72 8.18 12.53; Si37 5.42 5.45 12.28; Si41 4.21 6.83 13.80; Si48 1.33 3.98 13.69; Sn49 3.25 4.85 15.15; Si50 6.08 7.66 14.96; Si52 5.12 3.04 14.95; Cl73 2.80 4.86 17.45; Cl81 2.69 8.25 18.40; Cl82 2.72 8.04 16.42", "saddle 1": "Si34 2.74 8.18 12.50; Si37 5.39 5.44 12.32; Si41 4.19 6.87 13.85; Si48 1.33 3.96 13.71; Sn49 3.22 4.75 15.27; Si50 6.09 7.70 14.96; Si52 5.18 3.02 14.94; Cl73 2.79 4.15 17.51; Cl81 2.63 7.87 18.39; Cl82 2.94 7.23 16.34", "saddle 2": "Si34 2.74 8.22 12.41; Si37 5.35 5.42 12.34; Si41 4.20 6.96 13.74; Si48 1.34 3.91 13.76; Sn49 3.08 4.25 15.68; Si50 6.07 7.76 14.92; Si52 5.24 2.96 15.00; Cl73 2.73 3.35 17.77; Cl81 2.52 6.71 18.29; Cl82 3.08 6.72 15.70", "the path's end": "Si34 2.75 8.29 12.27; Si37 5.33 5.40 12.32; Si41 4.21 7.05 13.60; Si48 1.40 3.86 13.93; Sn49 3.11 4.11 16.04; Si50 6.04 7.70 14.91; Si52 5.25 2.95 15.06; Cl73 2.76 2.25 17.48; Cl81 3.17 5.54 17.91; Cl82 2.69 6.77 15.04"}, "notes_on_the_results": {"doubts": ["The path's start lies 0.40 eV above the adsorbed complex. No path up to it was converged, so a higher saddle may lie there."]}, "run_times": ["search for the step's paths with the learned potential PET-MAD and D3(BJ) (82 atoms): 2,612 s on 16 vCPUs (AMD EPYC).", "starts for a second search with the learned potential PET-MAD and D3(BJ) (82 atoms): 175 s on 8 vCPUs (Intel Xeon).", "searches for saddles and their ends with a learned potential, and not DFT (82 atoms): 126 s on one shared H100.", "search for the lowest product with the learned potential PET-MAD and D3(BJ) (82 atoms): 303 s on 16 vCPUs (AMD EPYC).", "first guesses at the step's saddles with the learned potential PET-MAD and D3(BJ) (82 atoms): 299 s on 16 vCPUs (AMD EPYC).", "relaxations with a learned potential, and not DFT (82 atoms): 36 s on one shared H100.", "checks of the proposed structures with the learned potential PET-MAD and D3(BJ) (82 atoms): 18 s on 8 vCPUs (Intel Xeon).", "single points of a molecule or a capped cluster in HSE06-D3(BJ), ωB97M-V, r²SCAN+rVV10, in a triple-zeta basis, in PySCF, 5 runs (25 to 27 atoms): 286 to 452 s each on 16 vCPUs (AMD EPYC, Intel Xeon).", "single points of a molecule or a capped cluster in HSE06-D3(BJ), ωB97M-V, r²SCAN+rVV10, in a triple-zeta basis, in PySCF (2 atoms): 11 s on 8 vCPUs (Intel Xeon)."]}